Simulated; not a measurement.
{"fragment": "TaCl5", "formula": "TaCl5", "face": "ε-TaN(10-11)", "about": "Part of a network of reactions for the thermal atomic layer deposition of TaN on itself. The slab was cut from the crystal at rev-vdW-DF2's lattice (a = 5.210, c = 2.913 Å), and is 9.2 Å thick, with its lowest 58% of atoms held and N outermost. In rev-vdW-DF2 it had the lowest surface energy of 12 endings with the film's own formula, of 4 low-index faces that aren't polar, each in its smallest cell. In rev-vdW-DF2's tests of this slab with Cl, CO and an adatom, a finer k-mesh than the energies' moved an energy of adsorption by up to 0.02 eV (0.7%), a wider cell (where the site was the same) by 0.006 eV (0.3%), and more held layers by 0.03 eV (1.1%), where the percentages are of those energies' mean size. Vibrations are taken on a rigid slab, so by the reduced mass the stretch of a bond to one of its N, other than H's, can be a quarter or more too low. The film is taken to be this form of the crystal, though it may grow in another, or be amorphous.", "method": "Plane-wave PAW DFT. rev-vdW-DF2 made the structures and vibrations, from starts that learned potentials proposed, and r²SCAN+rVV10, optB88-vdW and RPBE are single points on those structures. optB88-vdW is close kin to rev-vdW-DF2, so their agreement shows little, and RPBE has no dispersion, so it binds large fragments too weakly. A star marks what is adsorbed. Each fragment is alone in its cell on a clean face, where a film that grows is crowded and rough. Energies are electronic, with no zero-point energy unless they say so. The slab is Ta48N48, with its lowest 56 atoms held, in a cell of 1.12 nm² by 27.5 Å, with a dipole correction. Its k-mesh is 2×2 shifted for structures and 3×3 shifted for energies, which are extrapolated from a Gaussian smearing of 0.2 eV. Each energy had a search for lower electronic states. rev-vdW-DF2's also tested for a magnet, and the other methods have spin only where it found one. Free molecules and solids were relaxed in rev-vdW-DF2 too, in cells and meshes of their own, and each method has one cutoff for them and the slab. Atoms count as bonded within 1.22 times the sum of their covalent radii plus 0.1 Å, and hollows of different stacking aren't told apart. Wavenumbers are with the slab held still, so by the reduced mass the stretch of a bond to one of its atoms is too low, by up to about half where that atom is much the lighter.", "search": "The learned potential PET-MAD relaxed 112 starts, which were made by bringing the free molecule down onto the face, and as that could put its centre on the slab, 72 more that were docked. It then tried 96 changes to the lowest. Another learned potential relaxed 144 more starts. DFT relaxed 4 of the proposed structures.", "known_errors": ["Against 9 binding energies of H, O and small molecules on Ru, Rh and Ir, derived from measurements, the mean absolute error was 0.33 eV (29% of the mean size) in rev-vdW-DF2, 0.49 (43%) in r²SCAN+rVV10, 0.33 (29%) in optB88-vdW and 0.29 (25%) in RPBE. In rev-vdW-DF2, all of them were too strong. RPBE's error is mostly that of NH₃ and two alkanes, which it binds too weakly or not at all. In rev-vdW-DF2, 7 differences between them of over 0.2 eV (0.61 on average) were 25% off, and 100% had the right sign. So rev-vdW-DF2 missed our pass mark (0.2 eV and 25%, with differences under 50% off and 85% right in sign). Trends between faces are barely tested. No measured case had a halogen, a precursor or a large ligand, or was on Mo or a compound.", "In all 26 whole reactions that were checked against tabulated enthalpies (of metal halides, carbonyls and RuO₄), all four methods put the way from the gaseous precursor to the film too far uphill, by a mean 1.6 to 1.9 eV a molecule (47% to 57% of the mean size). Their spread doesn't show this error, and how it's shared among the steps is unknown.", "A random 75 early fragments were searched again, about three times as hard and from another seed. In rev-vdW-DF2 that found a state over 0.1 eV lower (3% of a mean formation energy) in 6 of them, by at most 0.8 eV. The larger ones among them had had about 50 to 65 starts on PET-MAD, where later ones have 112."], "first_starts_that_became_something_else_on_PET-MAD": {"TaCl4* + Cl*": 69, "TaCl3* + 2 Cl*": 27}, "adsorption_energy_eV": {"reaction": "TaCl5(g) → TaCl5*", "rev-vdW-DF2": -4.15, "r²SCAN+rVV10": -4.55, "optB88-vdW": -4.25, "RPBE": -2.21, "range": "2.34 eV, 62% of their mean size (0.40 eV without RPBE)", "signs": "agree"}, "formation_energy_eV": {"reaction": "Ta(solid) + 5 HCl(g) → TaCl5* + 2.5 H2(g)", "rev-vdW-DF2": -8.12, "r²SCAN+rVV10": -8.72, "optB88-vdW": -8.56, "RPBE": -5.96, "range": "2.76 eV, 35% of their mean size (0.60 eV without RPBE)", "signs": "agree"}, "desorption": {"about": "Whole, by detailed balance with an ideal gas, assuming that every collision sticks with no barrier, on 15 sites a nm². It may react sooner. The adsorbate's atoms vibrate harmonically on a rigid slab, with imaginary modes and those under 50 cm⁻¹ raised to that, which understates the entropy of what is loosely bound.", "°C": [200, 300, 400], "rev-vdW-DF2_zero_point_change_on_adsorbing_eV": 0.02, "free_energy_of_adsorption_at_10_Pa_eV": {"rev-vdW-DF2": [-2.77, -2.49, -2.22], "r²SCAN+rVV10": [-3.17, -2.89, -2.62], "optB88-vdW": [-2.86, -2.59, -2.32], "RPBE": [-0.83, -0.55, -0.28]}, "log10_rate_constant_per_s": {"rev-vdW-DF2": [-25.9, -18.3, -13.1], "r²SCAN+rVV10": [-30.1, -21.9, -16.1], "optB88-vdW": [-26.9, -19.2, -13.8], "RPBE": [-5.2, -1.3, 1.4], "range": [24.9, 20.6, 17.5], "range_without_RPBE": [4.2, 3.6, 3.0]}}, "in_rev-vdW-DF2": {"bonded": "Ta to 1 N and 2 Ta; Cl to 1 Ta; Cl to 2 Ta (×2)", "bonds_to_the_slab_Å": {"Ta1–N(s)": [1.95], "Ta1–Ta(s)": [3.17, 3.33], "Cl2–Ta(s)": [2.64], "Cl5–Ta(s)": [2.54, 2.85], "Cl6–Ta(s)": [2.53, 2.58]}, "own_bonds_Å": {"Ta1–Cl2": 2.42, "Ta1–Cl3": 2.31, "Ta1–Cl4": 2.31, "Ta1–Cl5": 2.67, "Ta1–Cl6": 2.91}, "bader_charge_e": -0.85, "bader_charges_e": {"Ta1": 2.13, "Cl2": -0.59, "Cl3": -0.55, "Cl4": -0.55, "Cl5": -0.66, "Cl6": -0.64}, "work_function_eV": {"clean": 4.28, "with_it": 4.68}, "d_band_centre_of_the_bonded_atoms_when_clean_eV": 0.9, "largest_move_of_a_slab_atom_Å": 0.22, "wavenumbers_cm-1": "27 41 65 72 85 89 113 133 142 166 174 188 231 236 256 297 354 365", "poses_and_their_eV_above_it_on_the_structures_mesh": [["Ta to 1 N and 2 Ta; Cl to 1 Ta; Cl to 2 Ta (×2)", 0.0], ["Ta to 1 N and 3 Ta; Cl to 1 Ta; Cl to 2 Ta (×2)", 0.0], ["Ta to 1 N and 4 Ta; Cl to 1 Ta (×3)", 0.04], ["Ta to 1 N and 2 Ta; Cl to 1 Ta (×3); Cl to 2 Ta", 0.32]], "structure_Å": "Ta1 0.00 0.00 1.95; Cl2 -2.42 -0.01 2.00; Cl3 0.72 -1.33 3.70; Cl4 0.13 2.19 2.66; Cl5 2.60 0.31 1.41; Cl6 -0.94 -2.61 1.09; Ta(s) 1.49 -1.02 -0.85; Ta(s) -1.89 -0.84 -0.45; N(s) -0.04 0.07 0.00; Ta(s) 3.61 1.64 -0.50; Ta(s) -0.47 -3.62 -1.23"}, "run_times": ["a search for a fragment's poses with the learned potential PET-MAD (102 atoms): 1,587 s on 16 vCPUs (Intel Xeon).", "relaxations with a learned potential, and not DFT (102 atoms): 41 s on one shared H100.", "rev-vdW-DF2 relaxation of a slab, 5 runs (96 to 102 atoms): 72 to 942 s each on 16 vCPUs (AMD EPYC, Intel Xeon).", "rev-vdW-DF2 single point on a slab, with a search for lower electronic states, 4 runs (96 to 102 atoms): 88 to 1,125 s each on 16 vCPUs (AMD EPYC, Intel Xeon).", "r²SCAN+rVV10 single point on a slab, with a search for lower electronic states, 2 runs (96 to 102 atoms): 280 to 765 s each on 16 vCPUs (AMD EPYC, Intel Xeon).", "optB88-vdW single point on a slab, with a search for lower electronic states, 2 runs (96 to 102 atoms): 125 to 127 s each on 16 vCPUs (AMD EPYC, Intel Xeon).", "RPBE single point on a slab, with a search for lower electronic states, 2 runs (96 to 102 atoms): 84 to 103 s each on 16 vCPUs (AMD EPYC, Intel Xeon).", "rev-vdW-DF2 force constants of an adsorbate by finite differences in the DFT code (102 atoms): 2,519 s on 16 vCPUs (Intel Xeon)."]}